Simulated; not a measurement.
{"title": "HF splitting its H–F bond, from starts over Al and O, on bare amorphous Al₂O₃", "sort": "an etchant's dissociation", "process": "chemical etching, by neutral molecules or atoms in a vacuum, with no ions, light or solvent", "equation": "the surface + HF(g) → F (on 1 Al) + H (on 1 O)", "notation": "A star marks an atom that is bound to the rest of the solid, a dot a dangling bond, and (g) one molecule or atom in the gas.", "surface": "bare amorphous Al₂O₃.", "molecules": ["HF, hydrogen fluoride"], "series": [{"series": "A molecule parts over two of the surface's atoms (the proton's relay: none; the surface: bare amorphous Al₂O₃; the atoms to which its halves are drawn: Al and O)", "what_changes": "the etchant", "here": "HF"}, {"series": "A molecule parts over two of the surface's atoms (the etchant: HF; the proton's relay: none; the atoms to which its halves are drawn: a cation and O)", "what_changes": "the surface and its site", "here": "bare amorphous Al₂O₃; Al and O"}, {"series": "A molecule parts over two of the surface's atoms (the etchant: HF; the proton's relay: none; the surface: bare amorphous Al₂O₃; the atoms to which its halves are drawn: Al and O; the earlier steps' gas: HF)", "what_changes": "the number of earlier steps on that atom", "here": "0"}], "method": {"slab": "The slab was cut from a glass that the learned potential PET-MAD-S 1.6 quenched from the melt, and that r²SCAN+rVV10 relaxed to zero stress. Its lower part is held, and carries three split water molecules. That potential placed the water, and annealed the slab, and r²SCAN+rVV10 then chose among several forms. For this record DFT relaxed all but the 52 held atoms of the slab's 99 (Al₃₆H₆O₅₇), in a periodic cell of 10.36 by 10.70 Å at 90° (1.11 nm²) that is 25 Å high.", "dft": "Plane-wave PAW DFT, with a cutoff of 570 eV (around which the plane waves fade out), the Γ point alone, Gaussian smearing of 0.01 eV and a dipole correction. Each gas is one molecule in a box, at the same cutoff. Structures were converged on r²SCAN+rVV10's own forces, to 0.03 eV/Å unless a doubt says otherwise, by our optimiser, in which a learned potential only chooses the next point. Each energy is then a single point with a search for lower electronic states, magnetic ones included. The values in HSE06-D3(BJ), rev-vdW-DF2, RPBE and ωB97M-V are such single points on r²SCAN+rVV10's structures, and not those methods' own minima or saddles. RPBE has no dispersion term, so can put a state that dispersion binds, as it does a large adsorbed molecule, far too high.", "search": "Paths were searched with the potential PET-MAD (PET-MAD-S 1.6, learned from r²SCAN without spin), with D3(BJ) added. From 16 choices of reacting atoms it relaxed 146 poses with the bonds half made, tried to climb from 20 of them to saddles, and drove the bonds from 10 other starts, and found 21 paths, repeats included. The choices were of these sorts: over two bonded atoms; over two atoms that aren't bonded. One of the lowest paths was then tried in DFT. A lower path, or another reaction altogether, may exist. Any barrier between the gas and the path's start wasn't searched for in DFT. Beside those counts, a second search from 40 new starts, with another learned potential, offered DFT two further paths.", "zero_point_terms": "They are harmonic, from the vibrations of 7 atoms at and around the reacting bonds, with all the others held."}, "known_errors": ["This sort of step hasn't been checked against measurements. Where 17 saddles from the same search were set against experiments, mostly for small molecules on silicon and metals, r²SCAN+rVV10's energy from the gas was off by 0.38 eV on average (70% of their mean size), and too low in 16.", "In a random 44 steps with a whole barrier, a harder search from another seed moved that by a mean 0.04 eV (3%), and lowered no highest saddle by over 0.05 eV, but in two it found only a barrier 0.3 or 0.5 eV (5 or 48%) higher. Of eight with a partial or stray path, it lowered one by 1.05 eV (75% of those barriers' mean). Of 11 with no barrier, it gave a saddle in one. ", "Energies are electronic ones, extrapolated to no smearing, with no zero-point, thermal or entropy terms and no spin–orbit coupling. They hold for this slab and coverage, and the slab's size wasn't varied for this case."], "doubts": ["This is one patch of 1.1 nm² of one glass, whose sites differ from each other and from other patches'."], "reacting_bonds": {"mechanism_searched": "The molecule's F is drawn towards Al, but may end elsewhere. Its H is drawn towards O, but may end elsewhere.", "site_and_mechanism": "over two bonded atoms", "bonds_to_break": ["F100–H101"], "pairs_that_the_search_drew_together": ["Al88–F100", "O71–H101"]}, "outcome": "No barrier was found along this path. DFT followed it downhill to the reacted state. It starts 0.24 eV below the reactants apart, with the gas's nearest atom 2.4 Å from one of the surface's. The gas can also stay whole, as the adsorbed complex, and the barrier from that is unknown.", "values": [{"quantity": "barrier from the path's start to its end", "definition": "No saddle was found, in r²SCAN+rVV10. The other methods didn't test that.", "eV": {"r²SCAN+rVV10": 0.0}}, {"quantity": "adsorption energy", "definition": "The energy of the adsorbed complex less that of the reactants apart. It's negative where the gas binds, before it reacts. Only places near the reacting sites were searched.", "eV": {"r²SCAN+rVV10": -1.0, "HSE06-D3(BJ)": -0.84, "rev-vdW-DF2": -0.9, "RPBE": -0.47, "ωB97M-V": -0.92}, "agreement": "The slab's 4 methods with dispersion agree on the sign, and span 0.16 eV, or 16% of r²SCAN+rVV10's value. RPBE, without dispersion, has the same sign as r²SCAN+rVV10.", "zero_point_term_to_add_eV": {"r²SCAN+rVV10": 0.07}}, {"quantity": "reaction energy", "definition": "The energy of the path's end less that of the reactants apart. It's negative where the step releases energy. The product is the minimum in which this path ends, and may not be the lowest.", "eV": {"r²SCAN+rVV10": -2.61, "HSE06-D3(BJ)": -2.52, "rev-vdW-DF2": -2.41, "RPBE": -2.18, "ωB97M-V": -2.53}, "agreement": "The slab's 4 methods with dispersion agree on the sign, and span 0.20 eV, or 8% of r²SCAN+rVV10's value. RPBE, without dispersion, has the same sign as r²SCAN+rVV10.", "zero_point_term_to_add_eV": {"r²SCAN+rVV10": 0.11}}], "notes": ["A separate search over sites and conformers found no product of this equation alone that lies more than 0.05 eV below this path's."], "states": {"about": "All of these are r²SCAN+rVV10's, unless a key names another method. An atom's number is its place in the cell, and a bonded neighbour is any atom within about 1.3 times the sum of the covalent radii, which at a saddle can be a mere contact. Energies count from the surface before the step, with any arriving gas far away. Stiff vibrations are the harmonic ones above 1300 cm⁻¹, of the atoms around the reacting bonds alone. A slab's gap and edges are those of the whole thin slab at its k-points, surface states and underside included, so they aren't the material's own. Where a molecule has no bound empty level, its LUMO is a state of its box. The dipole is the whole cell's, and is positive where its positive end is on top.", "in_order": [{"state": "the surface before the step", "is": "a minimum", "bonded_neighbours_Å": {"O71": "Al88 1.67, Al89 1.77", "Al88": "O71 1.67, O82 1.67, O61 1.76"}, "bader_charges_e": {"O71": -1.68, "Al88": 2.54}, "gap_eV": {"r²SCAN+rVV10": 4.33, "HSE06-D3(BJ)": 5.39}, "band_edges_from_the_vacuum_eV": {"r²SCAN+rVV10": {"highest_filled": -7.2, "lowest_empty": -2.87}, "HSE06-D3(BJ)": {"highest_filled": -8.03, "lowest_empty": -2.64}}, "dipole_e_Å": -0.65}, {"state": "the arriving gas", "is": "a molecule of HF", "lengths_Å": {"F100–H101": 0.92}, "stiff_vibrations_per_cm": [4095], "bonded_neighbours_Å": {"F100": "H101 0.92", "H101": "F100 0.92"}, "bader_charges_e": {"F100": -0.72, "H101": 0.72}, "homo_lumo_gap_eV": {"r²SCAN+rVV10": 9.73, "HSE06-D3(BJ)": 10.74}}, {"state": "the adsorbed complex", "is": "a minimum off the path, the lowest that was found with the gas whole, which may lie at another site", "energy_eV": -1.0, "lengths_Å": {"F100–H101": 1.01, "F100–Al63": 2.06, "H101–O85": 1.53}, "stiff_vibrations_per_cm": [2390], "bonded_neighbours_Å": {"Al63": "O79 1.77, O66 1.80, O52 1.81, O48 1.90, F100 2.06", "O85": "Al83 1.75, Al73 1.78", "F100": "H101 1.01, Al63 2.06", "H101": "F100 1.01"}, "bader_charges_e": {"Al63": 2.6, "O85": -1.66, "F100": -0.81, "H101": 0.73, "sum over the atoms from the gas": -0.08}, "gap_eV": {"r²SCAN+rVV10": 4.35, "HSE06-D3(BJ)": 5.41}, "dipole_e_Å": -0.63, "other_bonds_since_the_reactants": "Al63–F100 formed"}, {"state": "the path's start", "is": "no minimum, but the point from which DFT's free relaxation began, as the potential's search placed it", "energy_eV": -0.24, "lengths_Å": {"F100–H101": 0.93, "Al88–F100": 3.91, "O71–H101": 2.4}}, {"state": "the path's end", "is": "a minimum", "energy_eV": -2.61, "lengths_Å": {"F100–H101": 3.18, "Al88–F100": 1.66, "O71–H101": 0.96}, "stiff_vibrations_per_cm": [3847], "bonded_neighbours_Å": {"O71": "H101 0.96, Al88 1.83, Al89 1.90", "Al88": "F100 1.66, O82 1.71, O61 1.79, O71 1.83", "F100": "Al88 1.66", "H101": "O71 0.96"}, "bader_charges_e": {"O71": -1.47, "Al88": 2.59, "F100": -0.89, "H101": 0.61, "sum over the atoms from the gas": -0.28}, "gap_eV": {"r²SCAN+rVV10": 4.42, "HSE06-D3(BJ)": 5.49}, "dipole_e_Å": -0.74}]}, "structures": {"about": "Positions in Å of the reacting groups and the atoms that hold them, with the vacuum along +z. The minima and saddles are r²SCAN+rVV10's. The slab is periodic in its plane, so two bonded atoms may be printed a cell apart.", "the path's start": "O61 11.07 5.59 14.80; O71 8.79 6.77 16.18; O82 11.54 8.15 15.53; Al88 10.36 6.98 15.63; Al89 7.73 5.73 15.17; F100 9.33 7.20 19.40; H101 8.96 7.06 18.56", "the path's end": "O61 11.07 5.55 14.84; O71 8.80 6.78 16.09; O82 11.41 8.15 15.34; Al88 10.63 6.80 16.04; Al89 7.67 5.66 15.05; F100 11.17 6.38 17.55; H101 8.38 7.53 16.52"}, "run_times": ["search for the step's paths with the learned potential PET-MAD and D3(BJ) (101 atoms): 2,604 s on 16 vCPUs (AMD EPYC).", "starts for a second search with the learned potential PET-MAD and D3(BJ) (101 atoms): 368 s on 8 vCPUs (AMD EPYC).", "searches for saddles and their ends with a learned potential, and not DFT (101 atoms): 105 s on one shared H100.", "single points on a second search's paths with the learned potential PET-MAD and D3(BJ) (101 atoms): 159 s on 4 vCPUs (AMD EPYC).", "r²SCAN+rVV10 relaxation, with the learned potential PET-MAD choosing the steps, 6 runs (99 to 101 atoms): 42 to 74 s each on 16 vCPUs (AMD EPYC, Intel Xeon, Intel Xeon Platinum 8488C).", "r²SCAN+rVV10 single point, with a search for lower electronic states, 8 runs (99 to 101 atoms): 33 to 96 s each on 16 vCPUs (AMD EPYC, Intel Xeon).", "r²SCAN+rVV10 relaxation of a molecule in the DFT code, with the learned potential PET-MAD choosing the steps (2 atoms): 11 s on 8 vCPUs (AMD EPYC).", "r²SCAN+rVV10 single point of a molecule in the DFT code, with a search for lower electronic states (2 atoms): 17 s on 8 vCPUs (AMD EPYC).", "r²SCAN+rVV10 search for saddles and their ends in the DFT code, with the learned potential PET-MAD choosing the steps (101 atoms): 221 s on 16 vCPUs (Intel Xeon).", "search for the lowest product with the learned potential PET-MAD and D3(BJ) (101 atoms): 426 s on 16 vCPUs (Intel Xeon).", "rev-vdW-DF2 single point of a molecule in the DFT code, with a search for lower electronic states (2 atoms): 9 s on 8 vCPUs (AMD EPYC).", "RPBE single point of a molecule in the DFT code, with a search for lower electronic states (2 atoms): 6 s on 8 vCPUs (AMD EPYC).", "HSE06-D3(BJ) single point of a molecule in the DFT code, with a search for lower electronic states (2 atoms): 12 s on 8 vCPUs (AMD EPYC).", "ωB97M-V single point of a molecule in the DFT code, with a search for lower electronic states (2 atoms): 30 s on 8 vCPUs (AMD EPYC).", "rev-vdW-DF2 single point, with a search for lower electronic states (99 atoms): 35 s on 16 vCPUs (Intel Xeon).", "RPBE single point, with a search for lower electronic states (99 atoms): 52 s on 16 vCPUs (Intel Xeon).", "HSE06-D3(BJ) single point, with a search for lower electronic states (99 atoms): 117 s on 16 vCPUs (AMD EPYC).", "ωB97M-V single point, with a search for lower electronic states (99 atoms): 262 s on 16 vCPUs (AMD EPYC).", "rev-vdW-DF2 single points on 2 structures in the DFT code, with a search for lower electronic states (101 atoms): 55 s on 16 vCPUs (AMD EPYC).", "RPBE single points on 2 structures in the DFT code, with a search for lower electronic states (101 atoms): 65 s on 16 vCPUs (Intel Xeon).", "HSE06-D3(BJ) single points on 2 structures in the DFT code, with a search for lower electronic states (101 atoms): 951 s on 16 vCPUs (Intel Xeon).", "ωB97M-V single points on 2 structures in the DFT code, with a search for lower electronic states (101 atoms): 1,921 s on 16 vCPUs (Intel Xeon).", "r²SCAN+rVV10 force constants by finite differences in the DFT code, 3 runs (99 to 101 atoms): 307 to 491 s each on 16 vCPUs (Intel Xeon).", "r²SCAN+rVV10 force constants by finite differences in the DFT code (2 atoms): 25 s on 8 vCPUs (AMD EPYC)."]}